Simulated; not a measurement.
{"formula": "Ag2Zn(CO3)2", "space_group": "R-3", "property": "spin–orbit splittings at the band edges", "method": {"name": "r²SCAN with spin–orbit coupling", "program": "dft", "known_error": "In our tests on 11 semiconductors with no atom heavier than tellurium, r²SCAN's split-off energies were typically 5% under the measured ones (in Carrier and Wei, arXiv:cond-mat/0403409), while its gaps are usually too narrow, and its spin splittings have had only one test against measurement (Sakano et al., arXiv:1205.3005)."}, "notes": ["The bands, and so the gap, were made self-consistent with spin–orbit coupling, with no atom moved.", "The crystal has an inversion, which with time reversal keeps every level twofold, so no band's spins are split.", "Coordinates of k are in the reciprocal axes of the conventional cell.", "The remaining notes are on the crystal's structure and ground state.", "r²SCAN puts Cu's and Ag's filled d levels too high, so such a compound's gap is typically 0.8 to 1.5 eV too narrow, and can close."], "values": {"r²SCAN_gap_without_the_coupling_eV": 1.83, "r²SCAN_gap_with_the_coupling_eV": 1.81, "valence_top_at": "zone-boundary point k = (0, 0.5, 1)", "conduction_bottom_at": "Γ", "valence_spin_splitting_meV": 0, "valence_spin_splitting_coefficient_α_eV_Å": 0, "conduction_spin_splitting_meV": 0, "conduction_spin_splitting_coefficient_α_eV_Å": 0}, "structure": {"cell": {"a": 4.954, "c": 17.21}, "sites": [["Ag", "6c", 0, 0, 0.1937], ["Zn", "3a", 0, 0, 0], ["C", "6c", 0, 0, 0.4036], ["O", "18f", 0.0585, 0.2842, 0.5949]], "relaxed_in": "r²SCAN", "starting_structure": "a calculated one, made by putting other elements into a structure from the Materials Project or the Crystallography Open Database and relaxing it with the learned potential PET-OMat"}, "ground_state": {"method": "r²SCAN", "program": "dft", "energy_above_hull_meV_per_atom": 35, "magnetic_order": "none"}, "notes_on_the_results": {"notes": ["Without the coupling, neither edge is a threefold level that lies clear of the other bands, so no split-off energy is given."]}, "run_times": {"this_property": ["r²SCAN+SOC single point with band energies (11 atoms, 81 k-points, with a search for the band edges over many further k-points): 8 s on 16 vCPUs (AMD EPYC)."]}}